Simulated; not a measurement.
{"material": "amorphous Si₆₉Sr₃₁ oxynitride with 30% N", "family": "silicate glasses and oxynitrides", "design": {"base": "Si", "second": "Sr", "second_percent": 31, "third": null, "third_percent": 0, "fourth": null, "fourth_percent": 0, "nitrogen": 30}, "nominal_atomic_percent": {"N": 17.85, "O": 41.65, "Si": 27.94, "Sr": 12.55}, "method": "One cell of this glass, which learned potentials quenched from the melt and DFT then relaxed. One cell's values scatter about the glass's. Springs kept the hot anions from pairing. So fast a quench leaves more disorder than a real glass has, and the composition may really crystallise or unmix. VASP then calculated the cells in r²SCAN+rVV10 at one k-point, without spin. A cell counts as relaxed if no force is over 0.15 eV/Å. A learned potential proposes how the ions follow a strain or a field, and directions in which it slides are pinned. That can leave one cell's modulus a fifth too high. The moduli are Voigt's averages, an upper bound. Neighbours are counted within 1.32 times the cation's usual distance to its three nearest anions, and their means are over the cations. The mean bond length averages each kind of bond's median. The formation energy is from the elements' crystals and molecules, whose runs had their own cutoff and k-meshes, with no correction. The electrons' responses are plain r²SCAN's. The spectrum is of independent electrons on a finer mesh, with the empty bands raised by HSE06's shift. Tauc's line is fitted where α is 30,000 to 200,000 per cm, and no gap is given where it ends well below the cells' lowest transitions. The index is at 633 nm, from ε∞ in a finite field, with that spectrum's dispersion.", "check_against_measurements": {"summary": "Against measurements on dense films and bulk glasses of oxides and oxynitrides, this method's mean error, and its root-mean-square error in a change, were: density 1% low and 5% (45 cases); Young's modulus 18% low and 21% (29 cases); index 1% high and 3% (34 cases); dielectric constant κ 3% low and 37% (76 cases); Tauc gap 13% low and 23% (31 cases, and 1 with no value). Over amorphous materials of all sorts, they were 1% high and 2% for 50 bond lengths, and 1% high and 13% for 53 coordination numbers. No formation energy or thermal conductivity was compared.", "properties": {"density": {"bar": "met", "least_change_taken_as_resolved": "12%"}, "Young's modulus": {"bar": "missed, with an error in a change of 21% (23% among films), against a bar of 11% and 64% for predicting no change", "least_change_taken_as_resolved": "26%"}, "refractive index": {"bar": "missed, with an error in a change of 4.1% among films, against a bar of 3.5% and 19% for predicting no change", "least_change_taken_as_resolved": "7%"}, "dielectric constant κ": {"bar": "missed, with an error in a change of 37% (45% among films), against a bar of 15% and 90% for predicting no change", "least_change_taken_as_resolved": "45%"}, "Tauc gap": {"bar": "missed, with an error in a change of 23%, against a bar of 9% and 39% for predicting no change", "least_change_taken_as_resolved": "26%"}, "mean bond length": {"bar": "missed, with an error in a change of 2.7% among films, against a bar of 2% and 22% for predicting no change", "least_change_taken_as_resolved": "4%"}, "mean coordination number": {"bar": "missed, with an error in a change of 13% (15% among films), against a bar of 10% and 69% for predicting no change", "least_change_taken_as_resolved": "17%"}}}, "atoms_in_the_cell": {"N": 18, "O": 42, "Si": 28, "Sr": 13}, "density_g_per_cm3": 3.429, "youngs_modulus_gpa": 103.085, "mean_coordination": 5.024, "mean_bond_length_angstrom": 2.124, "formation_energy_ev_per_atom": -2.528, "static_dielectric_constant": 9.395, "refractive_index": 1.74, "tauc_gap_ev": 5.287, "bulk_modulus_gpa": 80.881, "shear_modulus_gpa": 40.031, "electronic_dielectric_constant": 2.966, "hse06_gap_between_levels_at_gamma_ev": 4.056, "failures": [], "structure_from_the_learned_potential": {"cubic_cell_side_angstrom": 11.157, "positions_angstrom": {"N": [[7.975, 4.602, 11.041], [10.722, 6.775, 5.432], [4.147, 5.207, 2.568], [3.47, 10.523, 9.616], [10.648, 8.787, 3.172], [4.698, 8.368, 9.588], [7.564, 7.083, 1.542], [6.211, 10.621, 10.718], [9.442, 0.235, 2.714], [5.738, 3.393, 1.253], [0.136, 10.592, 7.578], [10.447, 7.891, 8.138], [9.91, 3.701, 4.863], [3.346, 1.007, 3.899], [7.971, 0.187, 8.653], [8.127, 6.948, 6.742], [5.426, 1.093, 8.538], [5.513, 0.63, 5.698]], "O": [[2.421, 6.758, 1.335], [3.555, 1.968, 10.266], [2.283, 1.722, 1.483], [1.903, 8.757, 8.297], [0.622, 6.327, 9.952], [0.182, 9.441, 10.201], [7.247, 2.303, 6.924], [4.526, 9.484, 4.633], [2.65, 4.273, 0.284], [6.862, 6.941, 10.14], [9.372, 2.593, 8.325], [6.554, 9.106, 6.298], [3.649, 7.553, 7.394], [6.795, 5.005, 3.34], [4.181, 9.976, 7.177], [9.244, 0.762, 6.332], [9.171, 5.99, 3.457], [4.527, 6.006, 11.052], [2.916, 1.639, 7.788], [1.82, 8.092, 4.582], [4.764, 3.04, 6.769], [9.923, 5.275, 8.496], [3.62, 5.136, 6.575], [5.358, 5.917, 8.453], [5.621, 6.62, 5.867], [0.458, 4.917, 3.56], [1.091, 2.295, 3.896], [10.12, 1.258, 0.151], [3.134, 4.119, 8.835], [10.452, 2.841, 2.174], [7.013, 2.149, 10.385], [5.29, 2.939, 3.936], [9.308, 6.969, 10.566], [11.06, 10.845, 4.921], [7.177, 7.61, 4.107], [1.074, 10.995, 2.73], [6.06, 0.565, 3.103], [1.145, 2.705, 9.786], [4.357, 9.504, 1.067], [9.465, 9.167, 6.04], [8.104, 2.29, 1.578], [1.872, 3.577, 6.516]], "Si": [[2.583, 3.306, 10.16], [4.591, 6.31, 7.058], [3.261, 3.447, 7.333], [6.719, 0.692, 9.655], [5.257, 6.781, 9.878], [11.018, 3.325, 3.606], [0.276, 7.925, 4.325], [9.649, 7.612, 6.608], [10.222, 10.586, 6.313], [5.259, 10.056, 5.911], [10.226, 5.34, 4.486], [8.498, 1.413, 7.698], [3.418, 5.525, 1.047], [3.555, 9.013, 8.419], [4.98, 1.23, 4.111], [9.557, 1.516, 1.602], [5.692, 1.719, 7.004], [7.646, 6.391, 3.04], [4.723, 9.76, 10.672], [10.335, 6.577, 9.315], [10.741, 10.495, 3.298], [6.94, 7.572, 5.737], [7.901, 6.267, 0.121], [7.185, 3.218, 0.487], [0.355, 9.268, 8.618], [3.804, 0.928, 8.982], [5.501, 4.181, 2.672], [1.998, 1.22, 2.95]], "Sr": [[3.874, 7.924, 2.941], [7.696, 4.608, 8.162], [0.35, 7.704, 0.788], [0.359, 2.092, 7.402], [7.23, 9.798, 2.021], [4.66, 1.191, 1.15], [1.141, 0.416, 10.942], [10.259, 3.605, 10.497], [2.913, 4.02, 4.357], [1.526, 6.143, 7.594], [7.694, 8.944, 8.84], [7.929, 2.108, 4.247], [2.324, 10.365, 5.533]]}}, "structure_relaxed_by_dft": {"cubic_cell_side_angstrom": 11.134, "positions_angstrom": {"N": [[7.965, 4.587, 11.012], [10.697, 6.755, 5.431], [4.141, 5.204, 2.572], [3.458, 10.491, 9.594], [10.644, 8.755, 3.153], [4.682, 8.335, 9.576], [7.534, 7.077, 1.531], [6.197, 10.592, 10.697], [9.405, 0.221, 2.713], [5.722, 3.387, 1.253], [0.142, 10.58, 7.559], [10.423, 7.88, 8.132], [9.876, 3.704, 4.867], [3.325, 1.021, 3.904], [7.955, 0.183, 8.625], [8.107, 6.93, 6.743], [5.412, 1.096, 8.523], [5.499, 0.626, 5.689]], "O": [[2.425, 6.76, 1.326], [3.54, 1.956, 10.249], [2.274, 1.751, 1.484], [1.896, 8.736, 8.271], [0.641, 6.311, 9.936], [0.185, 9.43, 10.183], [7.232, 2.304, 6.904], [4.518, 9.471, 4.619], [2.642, 4.269, 0.29], [6.862, 6.917, 10.097], [9.351, 2.591, 8.316], [6.549, 9.09, 6.293], [3.638, 7.532, 7.382], [6.799, 4.987, 3.343], [4.179, 9.951, 7.169], [9.229, 0.773, 6.303], [9.169, 5.982, 3.425], [4.537, 5.976, 11.029], [2.905, 1.628, 7.757], [1.819, 8.099, 4.635], [4.749, 3.032, 6.738], [9.925, 5.263, 8.47], [3.606, 5.121, 6.546], [5.35, 5.892, 8.424], [5.604, 6.61, 5.837], [0.464, 4.903, 3.551], [1.064, 2.27, 3.907], [10.115, 1.251, 0.15], [3.145, 4.111, 8.817], [10.412, 2.828, 2.182], [6.998, 2.146, 10.352], [5.282, 2.929, 3.928], [9.301, 6.947, 10.556], [11.046, 10.814, 4.899], [7.177, 7.6, 4.099], [1.063, 10.977, 2.693], [6.042, 0.559, 3.097], [1.14, 2.706, 9.759], [4.343, 9.494, 1.078], [9.449, 9.147, 6.03], [8.079, 2.27, 1.561], [1.851, 3.579, 6.501]], "Si": [[2.581, 3.306, 10.142], [4.58, 6.293, 7.031], [3.252, 3.444, 7.309], [6.709, 0.684, 9.635], [5.254, 6.756, 9.85], [10.979, 3.313, 3.617], [0.283, 7.912, 4.329], [9.629, 7.591, 6.605], [10.205, 10.57, 6.292], [5.252, 10.036, 5.902], [10.203, 5.336, 4.481], [8.48, 1.413, 7.673], [3.42, 5.518, 1.049], [3.546, 8.984, 8.405], [4.963, 1.226, 4.11], [9.53, 1.495, 1.599], [5.679, 1.715, 6.991], [7.638, 6.38, 3.027], [4.709, 9.731, 10.653], [10.327, 6.565, 9.3], [10.717, 10.459, 3.282], [6.933, 7.555, 5.727], [7.887, 6.252, 0.118], [7.163, 3.21, 0.482], [0.353, 9.255, 8.596], [3.792, 0.917, 8.96], [5.492, 4.179, 2.673], [1.982, 1.222, 2.945]], "Sr": [[3.859, 7.908, 2.944], [7.694, 4.593, 8.144], [0.361, 7.701, 0.786], [0.35, 2.094, 7.391], [7.189, 9.775, 2.038], [4.649, 1.19, 1.157], [1.15, 0.41, 10.925], [10.245, 3.601, 10.5], [2.889, 4.008, 4.331], [1.51, 6.122, 7.558], [7.702, 8.924, 8.822], [7.9, 2.123, 4.217], [2.32, 10.379, 5.556]]}}, "run_times": ["melt and quench on the learned potential PET-MAD-S 1.6 (with VASP's single points, to correct its pressure), 6 runs (99 to 102 atoms): 4,866 to 6,027 s each on 4 vCPUs (AMD EPYC).", "r²SCAN+rVV10 relaxation in VASP, 6 runs (99 to 102 atoms): 265 to 3,467 s each on 16 vCPUs (AMD EPYC, Intel Xeon).", "r²SCAN response to a field in VASP, 4 runs (99 to 101 atoms): 611 to 2,295 s each on 16 vCPUs (AMD EPYC, Intel Xeon).", "r²SCAN+rVV10 force constants in VASP, 4 runs (99 to 101 atoms): 677 to 958 s each on 16 vCPUs (AMD EPYC).", "r²SCAN+rVV10 elastic constants in VASP, 6 runs (99 to 102 atoms): 642 to 1,678 s each on 16 vCPUs (AMD EPYC, Intel Xeon).", "HSE06 levels in VASP, 4 runs (99 to 101 atoms): 208 to 275 s each on 16 vCPUs (AMD EPYC).", "r²SCAN optical spectrum in VASP, 4 runs (99 to 101 atoms): 349 to 1,387 s each on 16 vCPUs (AMD EPYC, Intel Xeon)."]}